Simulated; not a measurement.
{"subject": "A step of wet etching: the In–As bond of In(OH)₂(H₂O)–AsH₂, attacked in water by water, with 3 further water molecules", "context": "The cluster is a free molecule that stands for one site of InAs, with no lattice to hold it. A metal starts with at most four neighbours here, fewer than it has in many solids, and so may react far more easily than its film. Its levels include its uptake of water, which is taken to be fast, so they aren't like for like with a nonmetal's. It can take up only the case's own few waters, which it shares with any second metal, so it may still have too few. The etchant is met in rinses and every aqueous bath. Clusters and etchants are crossed systematically, so this needn't be a workable etch, and one step's rate isn't a film's etch rate.", "cluster_smiles": "[OH][In:1]([OH])(<-[OH2])[AsH2:2]", "etchant_smiles": "[OH2:3]", "numbered_atoms": "1 is the centre, 2 leaves it, and 3 or an atom like it attacks. Protons on N, O, S and halogens are free to move, so the names are of the starting forms.", "total_charge": 0, "method": {"search": "A learned potential (OrbMol-v2), with a correction for the solvent that we fitted to DFT, searched at random for the complexes, intermediates and saddles, with protons passing directly or by way of the other molecules. It kept only paths on which the named etchant breaks the named bond, though a water may bind the centre too, and which leave the cluster's other bonds whole. So an attack by another of the molecules, on another bond or on a capping group may be faster. Most of that search ran on a quicker network that we taught to copy the potential, which then refined the lowest. A second search tried more of the waters on each metal, and other ways of sharing them and their protons, at the minima and saddles of the likelier paths, and a third did so again at those that then seemed to decide the barrier. DFT converged those that seemed clearly lower, and ωB97M-V chose among them. B3LYP-D4 binds each of a metal's ligands about 10 kJ/mol more weakly than ωB97M-V. That, and its liking for H₃O⁺, were then allowed for in choosing those forms, the paths and the side wells. All structures are closed shells, so no path by way of radicals, or of the solid's own electrons and holes, was searched.", "structures_and_vibrations": "B3LYP-D4 in PySCF, in a C-PCM continuum of water with SMD's radii (but at least 2 Å for metals), then converged the lowest candidates, followed each saddle downhill to both its ends by relaxations in short steps, and gave the vibrations, by differences of its forces. Its basis is def2-SVP on H to F, and def2-TZVP on heavier atoms without the main groups' f functions, with diffuse functions on N, chalcogens and halogens. Every structure, vibration and energy here is from DFT or beyond. ", "energies": "Final energies are single points by PySCF, in the def2-TZVPD basis with density fitting, in SMD's continuum of water at 25 °C, with SMD18's radii for Br and I and at least 2 Å for each metal. Elements past Kr have def2's scalar-relativistic core potentials, and there is no other relativity, no spin–orbit coupling and no counterpoise correction. The second continuum is C-PCM, with 1.2 times the van der Waals radii (1.32 Å for H, and at least 2.4 Å for metals) and no surface tensions. The values in a vacuum are on the same structures. There most ions with two or more negative charges don't bind their last electrons, which only the basis holds in. CCSD(T) is a composite estimate of its basis limit in a vacuum, with ωB97M-V's solvation energy added: Hartree–Fock in quadruple zeta, MP2's correlation extrapolated from triple and quadruple zeta (both by PySCF), and Psi4's DLPNO-CCSD(T) less its local MP2 in triple zeta, with its normal cut-offs, but for a tight one on pairs and looser ones on triples. The bases are jun-cc-pV(n+d)Z for H, B to F and Al to Cl, cc-pwCVnZ for the d block, and aug-cc-pwCVnZ less its highest diffuse shell for the heavier p block, with core potentials from Cu on. The d block's outer cores and the heavier p block's d shells are correlated, and other cores are frozen. On 14 small reactions of ours, the local approximation was 0.014 eV (0.6% of their mean size) from canonical CCSD(T) on average, and at most 0.04 eV (3%), and bound every complex a little too weakly.", "charges_and_bond_orders": "Charges, Wiberg's bond orders (both in intrinsic atomic orbitals) and frontier levels are ωB97M-V's in SMD. Atoms are numbered by their lines in that point's own structure, and angles are in degrees.", "free_energies": "A free energy adds to each method's energy the zero-point and thermal terms of a rigid rotor and harmonic oscillator, with Grimme's free-rotor entropy for soft modes, at 1 mol/L. Each state is the lowest arrangement that was found for it, with no symmetry number or entropy of conformers, so values are for one bond. Changes of conformer and of hydrogen bonds, the moves of protons away from an intermediate's centre or within the reactants' and products' complexes, and a metal's uptake of water are all taken to be fast.", "barriers_and_rates": "The barrier is the largest rise in free energy along the path, from the separate reactants, their complex, or any intermediate that is reached before that rise's top. B3LYP-D4, with estimated thermal terms, judges which minima off the path are so reached. But where such a minimum seemed deep enough to raise the barrier, and its way in lay within about 30 kJ/mol of that top, ωB97M-V at 25 °C settles it for all methods. Every method's barrier is along the path that is lowest by ωB97M-V, which needn't be its own lowest. Rates are Eyring's, with no tunnelling or recrossing. The continuum is that of pure water at 25 °C at every temperature, which is a rough stand-in for a hot or concentrated bath, and its own entropy is counted in the energy. Bringing molecules together costs a gas's entropy here, so a barrier from the separate reactants probably grows too fast with temperature, by roughly 15 kJ/mol in 100 K, and these rates give no reliable activation energy."}, "known_errors": "These calculations missed their check against measurements, in every method. On 31 measured rates of molecules in water, ωB97M-V's barriers are 13 kJ/mol (17%) off on average, which is over a hundredfold in rate. It orders 49 of 53 clearly different pairs of molecules' rates rightly, but its differences are about as far off as the measured ones are large. Against 19 etch rates of Si, Ge and their compounds, each taken as one site's barrier, it's 27 kJ/mol (30%) off, and orders only 16 of 21 clear pairs rightly, so it doesn't predict selectivities. Its 22 activation energies are 30 kJ/mol (51%) too low on average. No molecule tested an oxidation, fluoride's attack on Si, or any bond of Si or Ge but Si–O, and nothing tested HfO₂, ZrO₂, a low-k film or any III–V compound but AlN. For metals, ωB97M-V's barriers are 15 kJ/mol (29%) too low on average for eight exchanges on dissolved Al and Ga. Against nine etch rates of metals' oxides they are 44 (54%) too low, and order only 8 of 14 clear pairs rightly. In our own tests, three new searches in place of the one, with an earlier and less thorough way of following them up, moved 102 barriers by 4 kJ/mol (6%) on average, 13 of them by over 10, and by at most 26. Converging and vibrating the structures again in a triple-zeta basis on every atom moved 21 smaller cases' barriers by 1.2 kJ/mol (1.4%) on average, and by at most 4. The forces leave out the grid's response. Adding it, on a finer grid, moved 34 structures' free energies by 0.3 kJ/mol on average (0.4% of a typical barrier), and by at most 3.", "separate_reactants": {"about": "The zero of every level is the cluster alone at 1 mol/L, and the etchant together with its waters at 13.8 mol/L, which is pure water's 55.3 shared among such clusters, each in the continuum. Its metal has taken up no more water there, so the other levels include any that it then binds.", "cluster": {"centre": "In2", "centre's_charge": 1.33, "centre's_neighbours": [{"atoms": "In2–As5", "group": "AsH₂, which leaves", "length_ang": 2.59, "bond_order": 0.94, "charge": -0.16}, {"atoms": "In2–O1", "group": "OH", "length_ang": 2.078, "bond_order": 0.55, "charge": -1.02, "hydrogen_bonds_accepted": 0, "angle_from_the_leaving_atom": 128}, {"atoms": "In2–O3", "group": "OH₂", "length_ang": 2.346, "bond_order": 0.23, "charge": -0.73, "hydrogen_bonds_accepted": 0, "angle_from_the_leaving_atom": 106}, {"atoms": "In2–O4", "group": "OH", "length_ang": 2.08, "bond_order": 0.55, "charge": -1.02, "hydrogen_bonds_accepted": 0, "angle_from_the_leaving_atom": 128}], "highest_filled_eV": -8.872, "lowest_empty_eV": 0.272}, "etchant_with_its_waters": {"molecules": "4 H₂O", "highest_filled_eV": -11.552}}, "mechanism": "hydrolysis, in which the metal's uptake of water isn't counted as a step of its own", "lowest_path_found": [{"point": "the reactants' complex", "molecules": "AsInH₈O₄ + 3 H₂O", "free_energy_at_25_C_kJ_per_mol": {"ωB97M-V": -7.4, "PBE0-D3(BJ)": -9.8, "r²SCAN-D4": -17.9, "LC-ωPBE-D3(BJ)": -6.3, "CCSD(T)": -0.4, "ωB97M-V in C-PCM": -23.4}, "energy_without_thermal_terms_by_ωB97M-V_kJ_per_mol": -66.2, "centre": "In2", "centre's_charge": 1.3, "centre's_neighbours": [{"atoms": "In2–As5", "group": "AsH₂, which leaves", "length_ang": 2.592, "bond_order": 0.94, "charge": -0.17}, {"atoms": "In2–O1", "group": "OH", "length_ang": 2.1, "bond_order": 0.51, "charge": -0.96, "hydrogen_bonds_accepted": 1, "angle_from_the_leaving_atom": 130}, {"atoms": "In2–O4", "group": "OH₂", "length_ang": 2.416, "bond_order": 0.22, "charge": -0.75, "hydrogen_bonds_accepted": 0, "angle_from_the_leaving_atom": 96}, {"atoms": "In2–O7", "group": "OH", "length_ang": 2.127, "bond_order": 0.45, "charge": -0.9, "hydrogen_bonds_accepted": 2, "angle_from_the_leaving_atom": 129}, {"atoms": "In2–O8", "group": "OH₂", "length_ang": 2.431, "bond_order": 0.21, "charge": -0.75, "hydrogen_bonds_accepted": 0, "angle_from_the_leaving_atom": 97}]}, {"point": "saddle 1", "what": "Between the two ends of its descents, H23 moves from O9 to As5.", "unstable_mode_per_cm": "992i", "that_mode_mostly_changes": ["O9–H23", "As5–H23"], "free_energy_at_25_C_kJ_per_mol": {"ωB97M-V": 97.8, "PBE0-D3(BJ)": 79.6, "r²SCAN-D4": 75.3, "LC-ωPBE-D3(BJ)": 79.5, "CCSD(T)": 107.7, "ωB97M-V in C-PCM": 102.6}, "energy_without_thermal_terms_by_ωB97M-V_kJ_per_mol": 51.3, "centre": "In2", "centre's_charge": 1.42, "centre's_neighbours": [{"atoms": "In2–As5", "group": "AsH₃, which leaves", "length_ang": 2.6, "bond_order": 0.73, "charge": 0.07}, {"atoms": "In2–O1", "group": "OH", "length_ang": 2.077, "bond_order": 0.58, "charge": -1.0, "hydrogen_bonds_accepted": 0, "angle_from_the_leaving_atom": 124}, {"atoms": "In2–O4", "group": "OH", "length_ang": 2.101, "bond_order": 0.5, "charge": -0.96, "hydrogen_bonds_accepted": 1, "angle_from_the_leaving_atom": 107}, {"atoms": "In2–O7", "group": "OH", "length_ang": 2.111, "bond_order": 0.48, "charge": -0.96, "hydrogen_bonds_accepted": 1, "angle_from_the_leaving_atom": 108}], "other_changing_bonds": [{"atoms": "As5–H23", "length_ang": 1.684, "bond_order": 0.64}, {"atoms": "O9–H23", "length_ang": 1.364, "bond_order": 0.29}]}, {"point": "intermediate 1", "what": "an intermediate with the bond whole, and no new group other than water on the metal", "molecules": "AsInH₈O₄ + 3 H₂O", "free_energy_at_25_C_kJ_per_mol": {"ωB97M-V": 41.4, "PBE0-D3(BJ)": 44.7, "r²SCAN-D4": 33.1, "LC-ωPBE-D3(BJ)": 30.6, "CCSD(T)": 46.1, "ωB97M-V in C-PCM": 48.0}, "energy_without_thermal_terms_by_ωB97M-V_kJ_per_mol": -10.3, "centre": "In2", "centre's_charge": 1.47, "centre's_neighbours": [{"atoms": "In2–As5", "group": "AsH₃, which leaves", "length_ang": 2.791, "bond_order": 0.48, "charge": 0.29}, {"atoms": "In2–O1", "group": "OH", "length_ang": 2.091, "bond_order": 0.52, "charge": -0.96, "hydrogen_bonds_accepted": 1, "angle_from_the_leaving_atom": 95}, {"atoms": "In2–O3", "group": "OH₂", "length_ang": 2.321, "bond_order": 0.26, "charge": -0.76, "hydrogen_bonds_accepted": 0, "angle_from_the_leaving_atom": 177}, {"atoms": "In2–O4", "group": "OH", "length_ang": 2.111, "bond_order": 0.46, "charge": -0.91, "hydrogen_bonds_accepted": 2, "angle_from_the_leaving_atom": 93}, {"atoms": "In2–O7", "group": "OH", "length_ang": 2.072, "bond_order": 0.57, "charge": -1.0, "hydrogen_bonds_accepted": 0, "angle_from_the_leaving_atom": 97}], "imaginary_modes_counted_as_real_per_cm": ["48i"]}, {"point": "saddle 2", "what": "Between the two ends of its descents, In2–As5 breaks.", "unstable_mode_per_cm": "48i", "that_mode_mostly_changes": ["In2–As5"], "free_energy_at_25_C_kJ_per_mol": {"ωB97M-V": 44.0, "PBE0-D3(BJ)": 56.2, "r²SCAN-D4": 37.9, "LC-ωPBE-D3(BJ)": 40.4, "CCSD(T)": 52.8, "ωB97M-V in C-PCM": 37.4}, "energy_without_thermal_terms_by_ωB97M-V_kJ_per_mol": 0.9, "centre": "In2", "centre's_charge": 1.53, "centre's_neighbours": [{"atoms": "In2–As5", "group": "AsH₃, which leaves", "length_ang": 3.484, "bond_order": 0.16, "charge": 0.16}, {"atoms": "In2–O1", "group": "OH", "length_ang": 2.099, "bond_order": 0.5, "charge": -0.96, "hydrogen_bonds_accepted": 1, "angle_from_the_leaving_atom": 174}, {"atoms": "In2–O4", "group": "OH", "length_ang": 2.084, "bond_order": 0.52, "charge": -0.94, "hydrogen_bonds_accepted": 1, "angle_from_the_leaving_atom": 74}, {"atoms": "In2–O6", "group": "OH₂", "length_ang": 2.333, "bond_order": 0.25, "charge": -0.74, "hydrogen_bonds_accepted": 0, "angle_from_the_leaving_atom": 89}, {"atoms": "In2–O7", "group": "OH", "length_ang": 2.063, "bond_order": 0.57, "charge": -1.0, "hydrogen_bonds_accepted": 0, "angle_from_the_leaving_atom": 75}, {"atoms": "In2–O8", "group": "OH₂", "length_ang": 2.319, "bond_order": 0.26, "charge": -0.74, "hydrogen_bonds_accepted": 0, "angle_from_the_leaving_atom": 85}], "other_imaginary_modes_counted_as_real_per_cm": ["8i"]}, {"point": "the products' complex", "molecules": "InH₇O₅ + AsH₃ + 2 H₂O", "free_energy_at_25_C_kJ_per_mol": {"ωB97M-V": 37.1, "PBE0-D3(BJ)": 47.8, "r²SCAN-D4": 33.2, "LC-ωPBE-D3(BJ)": 32.3, "CCSD(T)": 41.1, "ωB97M-V in C-PCM": 39.2}, "energy_without_thermal_terms_by_ωB97M-V_kJ_per_mol": -4.9, "centre": "In2", "centre's_charge": 1.58, "centre's_neighbours": [{"atoms": "In2–As5", "group": "AsH₃, which leaves", "length_ang": 4.163, "bond_order": 0.04, "charge": 0.13}, {"atoms": "In2–O1", "group": "OH", "length_ang": 2.078, "bond_order": 0.54, "charge": -0.95, "hydrogen_bonds_accepted": 1}, {"atoms": "In2–O3", "group": "OH", "length_ang": 2.062, "bond_order": 0.58, "charge": -1.0, "hydrogen_bonds_accepted": 0}, {"atoms": "In2–O4", "group": "OH", "length_ang": 2.084, "bond_order": 0.51, "charge": -0.95, "hydrogen_bonds_accepted": 1}, {"atoms": "In2–O7", "group": "OH₂", "length_ang": 2.349, "bond_order": 0.24, "charge": -0.72, "hydrogen_bonds_accepted": 0}, {"atoms": "In2–O9", "group": "OH₂", "length_ang": 2.29, "bond_order": 0.28, "charge": -0.76, "hydrogen_bonds_accepted": 0}]}], "barrier": {"at_25_C_kJ_per_mol": {"ωB97M-V": 105.3, "PBE0-D3(BJ)": 89.4, "r²SCAN-D4": 93.2, "LC-ωPBE-D3(BJ)": 85.7, "CCSD(T)": 108.1, "ωB97M-V in C-PCM": 126.1}, "range_over_the_methods_kJ_per_mol": 40.4, "that_range_as_percent_of_ωB97M-V's_barrier": 38, "by_ωB97M-V_it_runs": "from the reactants' complex to saddle 1", "its_parts_by_ωB97M-V_kJ_per_mol": {"energy_in_a_vacuum": 149.5, "the_continuum": -32.0, "zero_point_energy": -15.0, "thermal_enthalpy": -2.7, "minus_T_times_entropy": 5.4}, "the_same_rise_by_the_structures'_B3LYP-D4_kJ_per_mol": 93.1}, "rates": [{"celsius": 25, "barrier_by_ωB97M-V_kJ_per_mol": 105.3, "log10_of_the_rate_per_second_in_pure_water": {"ωB97M-V": -5.6, "PBE0-D3(BJ)": -2.9, "r²SCAN-D4": -3.5, "LC-ωPBE-D3(BJ)": -2.2, "CCSD(T)": -6.1, "ωB97M-V in C-PCM": -9.3}}, {"celsius": 80, "barrier_by_ωB97M-V_kJ_per_mol": 108.4, "log10_of_the_rate_per_second_in_pure_water": {"ωB97M-V": -3.2, "PBE0-D3(BJ)": -0.5, "r²SCAN-D4": -1.1, "LC-ωPBE-D3(BJ)": -0.4, "CCSD(T)": -4.6, "ωB97M-V in C-PCM": -5.9}}, {"celsius": 160, "barrier_by_ωB97M-V_kJ_per_mol": 123.9, "log10_of_the_rate_per_second_in_pure_water": {"ωB97M-V": -2.0, "PBE0-D3(BJ)": 0.2, "r²SCAN-D4": 0.7, "LC-ωPBE-D3(BJ)": 0.2, "CCSD(T)": -3.2, "ωB97M-V in C-PCM": -2.6}}], "net_reaction": {"about": "That bond's reaction with the neutral reagent, between separate molecules in the continuum with no explicit water, each at 1 mol/L but for water, which is pure. Against eight measured equilibria, ωB97M-V's net reactions are 28 kJ/mol (109%) too favourable for the four in which HF replaces a borate's OH, and 6 (47%) off on average for the rest.", "smiles": "O + [OH][In]([OH])(<-[OH2])[AsH2] >> [AsH3] + [OH][In]([OH])([OH])<-[OH2]", "free_energy_at_25_C_kJ_per_mol": {"ωB97M-V": 39.3, "PBE0-D3(BJ)": 50.1, "r²SCAN-D4": 41.3, "LC-ωPBE-D3(BJ)": 35.0, "CCSD(T)": 39.5, "ωB97M-V in C-PCM": 41.1}, "energy_without_thermal_terms_by_ωB97M-V_kJ_per_mol": 62.0}, "starts_in_the_search": 10307, "series": ["In(OH)₂(H₂O) bound to an element of group V, in which what changes is the group that leaves", "M(OH)₂(H₂O)–AsH₂, in which what changes is the element M", "In(OH)₂(H₂O)–AsH₂ with each etchant"], "structures_ang": {"the separate cluster": ["O -0.539 2.284 -0.703", "In -0.107 0.570 0.389", "O -0.529 -0.839 -1.438", "O -1.982 0.349 1.265", "As 2.180 -0.184 1.342", "H 0.273 2.638 -1.095", "H -0.407 -1.780 -1.226", "H -1.444 -0.767 -1.762", "H -1.946 -0.334 1.951", "H 2.767 -0.292 -0.064", "H 1.734 -1.646 1.341"], "the reactants' complex": ["O 0.498 1.121 -1.598", "In -0.673 0.968 0.138", "O -1.410 -2.571 -0.890", "O 1.321 1.738 1.263", "As -2.278 2.688 1.228", "O 2.949 0.686 -0.638", "O -0.145 -0.979 0.812", "O -2.324 -0.065 -1.317", "O 2.385 -1.771 0.536", "H 0.097 0.609 -2.317", "H -0.773 -2.883 -1.551", "H 2.067 1.450 0.670", "H 1.370 2.707 1.295", "H -1.806 2.316 2.633", "H -3.422 1.677 1.271", "H 2.097 0.797 -1.147", "H 2.886 -0.231 -0.283", "H -0.868 -2.072 -0.210", "H -0.442 -1.117 1.724", "H -2.113 -1.036 -1.293", "H -3.209 0.019 -0.927", "H 2.368 -2.545 -0.047", "H 1.425 -1.507 0.649"], "saddle 1": ["O -0.454 0.624 -4.118", "In -0.257 0.351 -2.069", "O 0.690 -1.990 0.698", "O -2.159 0.342 -1.177", "As 1.303 1.788 -0.566", "O -1.811 -0.785 1.233", "O 0.310 -1.674 -1.877", "O -0.710 0.971 2.963", "O 1.664 0.181 1.979", "H -0.351 1.564 -4.333", "H 0.611 -1.922 -0.310", "H -2.781 -0.156 -1.729", "H -0.955 0.706 3.862", "H 2.531 2.143 -1.358", "H 0.685 3.147 -0.383", "H -0.995 -1.313 1.095", "H -1.985 -0.370 0.340", "H 1.097 -1.852 -2.414", "H 1.392 -0.680 1.555", "H 0.919 -2.910 0.896", "H -1.210 0.355 2.359", "H 0.845 0.482 2.467", "H 1.622 0.999 0.887"], "intermediate 1": ["O 0.404 1.631 1.562", "In 0.956 0.549 -0.139", "O 1.121 -1.238 1.334", "O -0.545 -0.603 -1.074", "As 0.635 2.697 -1.892", "O 0.276 -3.082 -0.517", "O 2.936 0.150 -0.598", "O -2.607 -0.900 0.617", "O -0.995 -0.301 2.825", "H 0.010 2.476 1.297", "H 0.873 -2.048 0.821", "H -0.583 0.529 2.464", "H -0.762 -0.250 -1.950", "H 1.858 3.471 -2.309", "H -0.248 3.836 -1.452", "H -2.870 -1.831 0.565", "H -0.482 -3.627 -0.256", "H 3.244 0.799 -1.249", "H -0.116 -2.236 -0.870", "H -1.874 -0.800 -0.054", "H 0.036 2.420 -3.246", "H 0.388 -1.099 1.986", "H -1.654 -0.545 2.135"], "saddle 2": ["O 1.337 -1.318 1.704", "In 0.525 -0.001 0.285", "O 0.668 -0.075 3.940", "O -1.359 -0.851 0.018", "As -1.096 1.956 -2.098", "O -0.322 1.406 1.942", "O 1.897 1.440 -0.259", "O 1.332 -1.182 -1.540", "O -0.977 -2.424 -2.077", "H 2.294 -1.404 1.575", "H 0.981 -0.649 3.175", "H -1.246 -1.896 -1.266", "H -1.970 -0.151 -0.259", "H -2.454 2.015 -2.788", "H -0.390 1.379 -3.318", "H 1.603 -0.594 -2.264", "H -0.083 0.958 2.803", "H 1.703 2.255 0.228", "H -1.292 1.446 1.922", "H 0.575 -1.728 -1.895", "H -0.738 3.395 -2.446", "H 0.036 -0.621 4.432", "H -1.021 -3.354 -1.812"], "the products' complex": ["O 1.573 -2.140 0.181", "In 0.546 -0.333 0.224", "O 1.007 1.106 1.626", "O -0.983 0.016 -1.149", "As 0.527 3.550 -1.277", "O -0.179 -3.852 1.184", "O 2.074 0.525 -1.341", "O -3.126 -0.386 0.360", "O -0.933 -1.288 1.688", "H 1.994 -2.269 -0.682", "H 1.820 1.462 -1.500", "H -1.843 -1.082 1.346", "H -0.873 0.902 -1.528", "H 0.459 4.807 -2.132", "H 0.680 4.311 0.032", "H -3.700 -1.045 -0.058", "H 0.220 -4.330 1.927", "H 2.980 0.560 -0.993", "H 0.571 -3.341 0.760", "H -2.412 -0.184 -0.316", "H -0.983 3.419 -1.148", "H 1.402 1.866 1.171", "H -0.822 -2.272 1.624"]}, "run_times": ["search by a learned potential (OrbMol-v2) plus a model of solvation, 6 runs (11 to 23 atoms): 110 to 1,553 s each on 16 vCPUs (AMD EPYC, Intel Xeon).", "convergence of saddles, with the descents to their ends, by B3LYP-D4 in C-PCM water, in PySCF, 3 runs (23 atoms): 558 to 961 s each on 8 vCPUs (AMD EPYC).", "relaxation of the lowest candidates by B3LYP-D4 in C-PCM water, in PySCF, 5 runs (23 atoms): 170 to 545 s each on 8 vCPUs (AMD EPYC).", "vibrations by B3LYP-D4 in C-PCM water, in PySCF, 7 runs (23 atoms): 517 to 862 s each on 16 vCPUs (AMD EPYC, Intel Xeon).", "def2-TZVPD single points in PySCF, in four functionals in SMD water, and in ωB97M-V also in C-PCM and a vacuum, 13 runs (3 to 23 atoms): 18 to 1,015 s each on 4 vCPUs (AMD EPYC).", "relaxation of the lowest candidates by B3LYP-D4 in C-PCM water, in PySCF, 5 runs (3 to 12 atoms): 17 to 184 s each on 4 vCPUs (AMD EPYC, Intel Xeon).", "vibrations by B3LYP-D4 in C-PCM water, in PySCF, 5 runs (3 to 12 atoms): 7 to 252 s each on 4 vCPUs (AMD EPYC, Intel Xeon).", "search by a learned potential (OrbMol-v2) plus a model of solvation, 3 runs (3 to 10 atoms): 10 to 211 s each on 4 vCPUs (AMD EPYC)."]}